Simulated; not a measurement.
{"formula": "MoAuAl2", "space_group": "P4/mmm", "property": "Mössbauer parameters", "of": {"nucleus": "197Au"}, "method": {"name": "r²SCAN", "program": "dft", "known_error": "Those of linear gold(I) were 11 to 38% too small, and those of square-planar gold(III) up to 1.9 mm/s off, most of all where the measured one is near zero. These runs use the DFT code's usual PAW data, as the ground state did."}, "notes": ["The hyperfine field rests on the calculated magnetic order, leaves out its orbital and dipolar parts, which can be as large, and isn't given as a value. It has hardly been tested at this nucleus, and may be several times off.", "Spin–orbit coupling is left out, which can move the gradients at and beside Au. In our tests it moved some heavy elements' by next to nothing, and Bi's in Bi₂Se₃ by over half.", "The gradients are those of the magnetic state, whose order, uneven filling of the orbitals or slight distortion can give a site a gradient or an asymmetry that the structure's symmetry forbids.", "The line was fitted to shifts from −1.47 to +2.45 mm/s, so one outside that range may be further off.", "The remaining notes are on the crystal's structure and ground state.", "r²SCAN can give a metal moments that are too large, or that the real one lacks, and can choose the wrong order."], "values": {"sites": {"Au": {"isomer_shift_mm_per_s": null, "quadrupole_splitting_mm_per_s": 3.96, "Vzz_1e21_V_per_m2": 37.4, "asymmetry": 0, "Vzz_axis": "along c", "contact_hyperfine_field_T": null}}}, "structure": {"cell": {"a": 4.17, "c": 3.503}, "sites": [["Mo", "1a", 0, 0, 0], ["Au", "1c", 0.5, 0.5, 0], ["Al", "2e", 0, 0.5, 0.5]], "relaxed_in": "r²SCAN", "starting_structure": "a calculated one from the Alexandria database"}, "ground_state": {"method": "r²SCAN", "program": "dft", "energy_above_hull_meV_per_atom": 58, "magnetic_order": "antiferromagnetic"}, "notes_on_the_results": {"notes": ["The parameters are for atoms at rest. Velocities are for the γ ray of 77.3 keV. The splitting has the sign of eQVzz, for the ground level's tabulated quadrupole moment Q of +547 mb (Stone, IAEA, INDC(NDS)-0833, 2021).", "At Au the isomer shift comes out as +3.87 mm/s.", "At Au the calculation gives a contact hyperfine field of size 2.3 T.", "By Löwdin's projections in the DFT code, Au's d orbitals hold 9.53 electrons, and dxy + dx²−y² − (dxz + dyz)/2 − dz² is −0.04, with z along the axis of Vzz. These counts move charge from anions to cations, so they compare only between sites with like neighbours, and to about 0.03 electron. A positive imbalance makes Vzz more positive, but uneven p orbitals, which aren't counted, often outweigh it.", "The isomer shift is against a source in Pt, from the density at the nucleus by a straight line that is fitted to the measured shifts of 12 sites. It misses those by nearly a fifth of their range, so the shift isn't given as a value."]}, "run_times": {"this_property": ["r²SCAN single point with electric field gradients (8 atoms, 3,136 k-points, spin-polarised): 2.3 min on 4 vCPUs (Intel Xeon).", "r²SCAN single point with electric field gradients on a coarser k-mesh as a check (8 atoms, 1,452 k-points, spin-polarised): 2.0 min on 4 vCPUs (Intel Xeon).", "r²SCAN single point (8 atoms, 1,694 k-points, spin-polarised): 18 s on 16 vCPUs (Intel Xeon).", "Together these used 22 vCPU-minutes."]}}